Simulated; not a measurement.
{"formula": "Sr4Mn3O10", "space_group": "I4/mmm", "property": "relaxed structure and formation energy", "method": {"name": "r²SCAN+U (U = 1.7 eV on Mn)", "program": "dft", "known_error": "On oxides and halides with a U in our tests, it missed measured formation enthalpies by 0.03 eV per atom and volumes by 1% on average. Its competing phases and elements may have used any of our builds. Put on one zero, their energies agreed within 0.13 meV per atom in nine of ten, but about one magnetic run in fifty ended in another state."}, "notes": ["A learned potential took the relaxation's first steps, and DFT finished it. No distortion of lower symmetry was looked for, except any that an order of spins or orbitals brings, so the crystal may be unstable against one.", "The hull is built from a list of measured and predicted phases of these elements, in the same method. Most of those were relaxed by a learned potential and then loosely by DFT, which in a few left the potential's cell as it was.", "The energies of the metals with a U, and of O₂, F₂ and Cl₂, each have a shift that is fitted to measured formation enthalpies.", "A label such as Sr1 counts that element's sites, in the structure's order.", "The formation energy is relative to fcc Sr (ferromagnetic in r²SCAN, unlike the real metal; the moments lower that metal by about 8 meV per Sr atom), Mn's fitted energy and O₂'s fitted energy.", "Its gap is called direct or indirect in the zone of the magnetic cell, which is twice as large as the crystal's primitive cell and folds its bands.", "In our tests on oxides, the gap in r²SCAN with a U missed measured ones by 0.5 eV on average, and was about as often too wide as too narrow.", "r²SCAN+U can choose the wrong magnetic order, or give one to a crystal that really has none."], "values": {"formation_energy_eV_per_atom": -2.612, "energy_above_hull_meV_per_atom": 20, "band_gap_eV": 0.82, "gap_is_direct": true, "least_direct_gap_eV": 0.82, "density_g_per_cm3": 5.62, "volume_Å3_per_atom": 11.74, "magnetic_order": "antiferromagnetic", "kind_of_order_is_decided_in_this_method": true, "net_moment_μB_per_formula_unit": 0.0, "dimensions_of_bonding": 3, "is_polar": false, "nearest_neighbours_Å": {"Mn–O": 1.9, "Sr–O": 2.51}, "neighbours": {"Sr1": "9 O (1 at 2.51, 4 at 2.58 and 4 at 2.69 Å)", "Sr2": "12 O (4 at 2.67, 4 at 2.69 and 4 at 2.72 Å) [SrO₁₂ cuboctahedron]", "Mn1 and Mn2": "6 O at 1.90 to 1.94 Å [MnO₆ octahedron]", "O1, O2 and O4": "2 Mn at 1.90 to 1.94 Å (179 to 180° apart) and 4 Sr at 2.58 to 2.72 Å", "O3": "1 Mn at 1.90 Å and 5 Sr (1 at 2.51 and 4 at 2.69 Å)"}, "shortest_distances_of_other_pairs_Å": {"Sr–Mn": 3.2, "Sr–Sr": 3.7, "Mn–Mn": 3.8}, "lowest_mixture_of_other_formulas": [{"formula": "Sr7Mn4O15", "space_group": "P2_1/c", "share_of_atoms": 0.51, "formation_energy_eV_per_atom": -2.709, "structure_is_from": "the Materials Project"}, {"formula": "SrMnO3", "space_group": "C222_1", "share_of_atoms": 0.49, "formation_energy_eV_per_atom": -2.551, "structure_is_from": "the Materials Project"}], "energy_above_that_mixture_meV_per_atom": 20}, "measured": ["Measured on Sr4Mn3O10 (Cmce): volume 12.58 Å³/atom (293 K, diffraction)."], "structure": {"cell": {"a": 3.797, "c": 27.673}, "sites": [["Sr", "4e", 0, 0, 0.2984], ["Sr", "4e", 0, 0, 0.4321], ["Mn", "2a", 0, 0, 0], ["Mn", "4e", 0, 0, 0.1389], ["O", "4c", 0, 0.5, 0], ["O", "4e", 0, 0, 0.0688], ["O", "4e", 0, 0, 0.2076], ["O", "8g", 0, 0.5, 0.1383]], "relaxed_in": "r²SCAN+U (U = 1.7 eV on Mn)", "before_relaxation": {"source": "a calculated one from the Alexandria database", "space_group": "I4/mmm", "cell": {"a": 3.894, "c": 27.983}, "sites": [["Sr", "4e", 0, 0, 0.2987], ["Sr", "4e", 0, 0, 0.4312], ["Mn", "2a", 0, 0, 0], ["Mn", "4e", 0, 0, 0.1403], ["O", "4c", 0, 0.5, 0], ["O", "4e", 0, 0, 0.0689], ["O", "4e", 0, 0, 0.2089], ["O", "8g", 0, 0.5, 0.1384]]}}, "notes_on_the_results": {"notes": ["Through its 9 O, Sr1 shares faces with 5 Sr and 4 Mn, edges with 4 Sr, and corners with 8 Sr and 1 Mn. Through its 12 O, Sr2 shares faces with 6 Sr and 8 Mn, and corners with 12 Sr. Through its 6 O, Mn1 shares faces with 8 Sr, and corners with 6 Mn (Mn–O–Mn 180°). Through its 6 O, Mn2 shares faces with 8 Sr, and corners with 1 Sr and 5 Mn (Mn–O–Mn 179 to 180°).", "Another structure of this formula, a measured one (COD 1519040) in space group Cmce, lies 15 meV per atom below the crystal. That structure has a formation energy of −2.627 eV per atom and 12.6 Å³ per atom, and is listed with 34 atoms in its primitive cell. On its own mesh of k-points, that structure's gap is 2.6 eV in r²SCAN+U (a full calculation may find another magnetic order, and a gap that differs by about 1 eV).", "Occupations of the d shells' natural orbitals, out of 1 for each spin, with U = 1.7 eV on Mn: Mn1, majority 0.99 × 3, 0.46, 0.45 and minority 0.31, 0.30, 0.17 × 3; Mn2, majority 0.99 × 3, 0.48, 0.44 and minority 0.32, 0.30, 0.16 × 3."]}, "run_times": {"relaxation_and_ground_state": ["The learned potential PET-OMat, first guess at the structure, which DFT may not use (17 atoms): 10 s on 4 vCPUs (AMD EPYC).", "r²SCAN+U single point, 13 runs (17 atoms): from 11 s (144 k-points, light settings) to 27 s (144 k-points, spin-polarised, light settings) on 4 vCPUs (AMD EPYC), summing to 4.0 min.", "r²SCAN+U single point, 11 runs (spin-polarised): from 6 s (34 atoms, 72 k-points, light settings) to 21 s (34 atoms, 100 k-points, light settings) on 16 vCPUs (AMD EPYC), summing to 2.6 min.", "r²SCAN+U search for the lowest filling of the orbitals (17 atoms, 25 k-points, spin-polarised, light settings): 26 s on 4 vCPUs (AMD EPYC).", "r²SCAN+U relaxation, 2 runs (spin-polarised): 23 s (17 atoms, 200 k-points, 7 steps) and 27 s (34 atoms, 60 k-points, 5 steps) on 16 vCPUs (AMD EPYC).", "r²SCAN+U single point with band energies, 2 runs (34 atoms, 100 k-points, spin-polarised): 16 s (bands at 8 k-points) and 53 s (bands at 82 k-points) on 16 vCPUs (AMD EPYC).", "Together these used 91 vCPU-minutes."]}}